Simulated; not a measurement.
{"formula": "Mg2GeSe4", "space_group": "Pnma", "property": "an insulator's quasiparticle gap, as photoemission measures it", "method": {"name": "G₀W₀, starting from the crystal as relaxed in r²SCAN", "program": "dft", "settings": {"start": "HSE06"}, "as_run": ["G₀W₀ from HSE06, by the DFT code, on the structure that r²SCAN relaxed in the DFT code, with the screening's full dependence on frequency and without spin–orbit coupling or phonons."], "by_quantity": ["band gap, least direct gap: G₀W₀ from HSE06"], "in_general": "One step of many-body perturbation theory corrects a starting functional's band edges for screened exchange and correlation. Excitons, phonons and spin–orbit coupling, which usually lower absorption edges, are left out. Started from r²SCAN it averaged 0.1 eV above 24 simple solids' measured gaps, and started from HSE06 0.3, scattering by 0.2. From r²SCAN, shallow filled d levels left gaps too narrow, by 1.4 eV in CuCl and 0.5 in ZnO, probably partly because our basis is incomplete. The DFT code calculates the quasiparticle levels. Our own scripts extrapolate them in plane waves and k-points, interpolate the corrections onto the crystal's denser bands, and for heavy atoms may estimate spin–orbit coupling from its effect in r²SCAN."}, "notes": ["G₀W₀ from HSE06, by the DFT code, on the structure that r²SCAN relaxed in the DFT code, with the screening's full dependence on frequency and without spin–orbit coupling or phonons."], "caution": "Some of these results are doubtful; see the notes after them.", "structure": {"cell": {"a": 13.503, "b": 7.856, "c": 6.341}, "sites": [["Mg", "4a", 0, 0, 0], ["Mg", "4c", 0.2312, 0.25, 0.4968], ["Ge", "4c", 0.4116, 0.25, 0.9108], ["Se", "4c", 0.0709, 0.25, 0.748], ["Se", "4c", 0.4073, 0.25, 0.2787], ["Se", "8d", 0.168, 0.5157, 0.2458]], "relaxed_in": "r²SCAN", "starting_structure": "a calculated one from the Materials Project"}, "values": {"band_gap_by_G₀W₀_from_HSE06_in_eV": 3.2, "least_direct_gap_by_G₀W₀_from_HSE06_in_eV": 3.33, "excess_of_the_least_direct_gap_over_the_band_gap_by_G₀W₀_from_HSE06_in_eV": 0.13}, "notes_on_the_results": {"notes": ["Band gap by G₀W₀: 3.20 eV, indirect, from Γ to a point near k = (0, 0, 0.33). The least direct gap is 3.33 eV, at a point near k = (0, 0, 0.3). Here k is in the reciprocal axes of the conventional cell.", "In HSE06, G₀W₀'s two edge states lie 2.43 eV apart. With bare exact exchange in place of HSE06's exchange and correlation they would lie 8.2 eV apart, so screening takes back 5.0 eV. The quasiparticles' weights Z are 0.79 at the top and 0.81 at the bottom.", "Convergence: 8 k-points, with the screening and the empty bands cut off at 100 eV, give an unconverged 3.11 eV. Extrapolating the mesh, from 4 and 8 points, changes that by +0.03 eV. Extrapolating the basis, by runs with harder PAW files and cutoffs of up to 260 eV on a coarser mesh, from r²SCAN, and by a remainder that is fitted to higher cutoffs in small cells, changes it by +0.06 eV. An edge lies between the mesh's points, where the correction is interpolated. The numerical error is about ±0.06 eV, mostly from the basis.", "Spin–orbit coupling narrows r²SCAN's gap by 0.07 eV."], "on_the_method": {"caveats": ["An edge lies between the mesh's points, where the correction is interpolated. The numerical error is about ±0.06 eV, mostly from the basis."], "uncertainty_of_the_calculation": {"band gap": "0.06 eV"}}}, "run_times": {"this_calculation": ["G₀W₀@HSE06 quasiparticle energies with their ground state (28 atoms, 4 k-points, 1,723 bands, 100 eV screening cutoff): 57 s on 16 vCPUs (AMD EPYC).", "G₀W₀@HSE06 quasiparticle energies with their ground state (28 atoms, 8 k-points, 1,723 bands, 100 eV screening cutoff): 1.9 min on 60 vCPUs (AMD EPYC).", "G₀W₀@r²SCAN quasiparticle energies with their ground state (28 atoms, 2 k-points, 1,723 bands, 100 eV screening cutoff): 48 s on 4 vCPUs (AMD EPYC).", "G₀W₀@r²SCAN quasiparticle energies with their ground state, 2 runs (28 atoms, 2 k-points): 72 s (1,839 bands, 105 eV screening cutoff) and 96 s (3,433 bands, 165 eV screening cutoff) on 16 vCPUs (AMD EPYC).", "G₀W₀@r²SCAN quasiparticle energies with their ground state (28 atoms, 2 k-points, 6,599 bands, 260 eV screening cutoff): 6.9 min on 60 vCPUs (AMD EPYC).", "r²SCAN single point with band energies (28 atoms, 18 k-points, bands at 2 k-points): 15 s on 4 vCPUs (AMD EPYC).", "r²SCAN+SOC single point with band energies (28 atoms, 18 k-points, with a search for the band edges over many further k-points): 56 s on 16 vCPUs (Intel Xeon).", "Together these used 10 vCPU-hours."]}}